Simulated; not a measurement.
{"formula": "K2ThW3O12", "space_group": "R-3m", "property": "relaxed structure and formation energy", "method": {"name": "r²SCAN", "program": "our DFT code", "known_error": "On oxides and halides in our tests, it missed measured formation enthalpies by 0.07 eV per atom and volumes by 1% on average. Its competing phases and elements may have used any of our builds. Put on one zero, their energies agreed within 0.13 meV per atom in nine of ten, but about one magnetic run in fifty ended in another state."}, "notes": ["The values with spin–orbit coupling rest on a further run, with no atom moved. All the others leave it out. In our tests on ThN and ThTe, the coupling raised the formation energy by 0.01 eV per atom in our DFT code, but by 0.06 and 0.03 in VASP.", "The hull is built from a list of measured and predicted phases of these elements, in the same method. Most of those were relaxed by a learned potential and then loosely by DFT, which in a few left the potential's cell as it was.", "In our tests the cohesive energies of 22 transition metals missed by 0.4 eV per atom on average, and a compound carries its elements' errors in proportion.", "In our tests the cohesive energies of Th to Cm missed by up to 1 eV per atom.", "A label such as O1 counts that element's sites, in the structure's order.", "The formation energy is relative to bcc K, fcc Th, bcc W and O₂ molecules.", "Our list of phases has no other structure of this formula, so none was compared.", "Thorium has no stable isotope, so this crystal is radioactive.", "The gap in r²SCAN is typically 20 to 30% too narrow, by our tests.", "With spin–orbit coupling a gap in r²SCAN is usually too narrow, so it needn't be nearer the real one than the gap without."], "values": {"formation_energy_eV_per_atom": -2.588, "energy_above_hull_meV_per_atom": 93, "cohesive_energy_eV_per_atom": 6.23, "band_gap_eV": 2.73, "gap_is_direct": false, "least_direct_gap_eV": 2.75, "density_g_per_cm3": 5.84, "volume_Å3_per_atom": 16.64, "magnetic_order": "none", "formation_energy_with_spin_orbit_eV_per_atom": -2.579, "band_gap_with_spin_orbit_eV": 2.39, "least_direct_gap_with_spin_orbit_eV": 2.39, "dimensions_of_bonding": 3, "is_polar": false, "nearest_neighbours_Å": {"W–O": 1.89, "Th–O": 2.31, "K–O": 2.76}, "neighbours": {"K": "3 O at 2.76 Å [KO₃, with angles of 95°; 3 more O at 3.52 Å]", "Th": "6 O at 2.31 Å [ThO₆ octahedron]", "W": "6 O (2 at 1.89 and 4 at 1.92 Å) [WO₆ octahedron]", "O1": "2 W at 1.92 Å (150° apart)", "O2": "1 W at 1.89 Å, 1 Th at 2.31 Å and 1 K at 2.76 Å"}, "shortest_distances_of_other_pairs_Å": {"W–W": 3.71, "Th–W": 3.81, "K–W": 3.96}, "lowest_mixture_of_other_formulas": [{"formula": "K2W4O13", "space_group": "P1", "share_of_atoms": 0.528, "formation_energy_eV_per_atom": -2.369, "structure_is_from": "the Materials Project"}, {"formula": "K2W2O7", "space_group": "P2_1/c", "share_of_atoms": 0.306, "formation_energy_eV_per_atom": -2.396, "structure_is_from": "the Materials Project"}, {"formula": "ThO2", "space_group": "Fm-3m", "share_of_atoms": 0.167, "formation_energy_eV_per_atom": -4.194, "structure_is_from": "the Materials Project"}], "energy_above_that_mixture_meV_per_atom": 93}, "structure": {"cell": {"a": 7.412, "c": 18.886}, "sites": [["K", "6c", 0, 0, 0.3428], ["Th", "3a", 0, 0, 0], ["W", "9d", 0.5, 0, 0.5], ["O", "18h", 0.1199, 0.8801, 0.175], ["O", "18h", 0.1502, 0.8498, 0.9328]], "relaxed_in": "r²SCAN", "before_relaxation": {"source": "a guess, made by putting other elements into a known structure and scaling its cell", "space_group": "R-3m", "cell": {"a": 7.679, "c": 18.532}, "sites": [["K", "6c", 0, 0, 0.3569], ["Th", "3a", 0, 0, 0], ["W", "9d", 0.5, 0, 0.5], ["O", "18h", 0.1243, 0.8757, 0.1893], ["O", "18h", 0.125, 0.875, 0.9361]]}}, "notes_on_the_results": {"notes": ["DFT reaches this structure both by itself and after a learned potential has taken the relaxation's first steps. No distortion of lower symmetry was looked for, except any that an order of spins or orbitals brings, so the crystal may be unstable against one.", "Through its 6 O, Th shares corners with 6 W. Through its 6 O, W shares corners with 2 Th and 4 W (W–O–W 150°). That count leaves out K.", "No moments survive from a start with parallel spins.", "The band gap is indirect, from the zone-boundary point k = (0, 0.5, 1) to a point near k = (0.33, 0.33, 0). At their nearest, the two edges' k-points lie 0.28 Å⁻¹ apart. The least direct gap lies at the zone-boundary point k = (0, 0, 1.5). Here k is in the reciprocal axes of the conventional cell."]}, "run_times": {"relaxation_and_ground_state": ["The learned potential PET-MAD, first guess at the structure, which DFT may not use (18 atoms): 18 s on 4 vCPUs (AMD EPYC).", "Our DFT code, r²SCAN single point, 4 runs (18 atoms): from 8 s (3×3×3 k-mesh) to 32 s (3×3×3 k-mesh, spin-polarised) on 4 vCPUs (Intel Xeon), summing to 69 s.", "Our DFT code, r²SCAN relaxation, 2 runs (18 atoms, 3×3×3 k-mesh): 14 s (4 steps) and 18 s (6 steps) on 4 vCPUs (Intel Xeon).", "Our DFT code, r²SCAN single point with band energies, 2 runs (18 atoms, 3×3×3 k-mesh): 10 s (bands at 19 k-points) and 14 s (bands at 33 k-points) on 4 vCPUs (Intel Xeon).", "Our DFT code, r²SCAN+SOC single point with band energies, 2 runs (18 atoms, 3×3×3 k-mesh): 7 s (bands at 8 k-points) and 7 s (with a search for the band edges over many further k-points) on 16 vCPUs.", "Together these used 13 vCPU-minutes."]}}